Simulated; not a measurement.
{"formula": "Fe2Ir3", "space_group": "R-3m", "property": "Bader charges", "method": {"name": "r²SCAN, with Bader's analysis of the density", "program": "our DFT code", "known_error": "In our tests on over 100 crystals, our DFT code's and VASP's mean charges of an element differed by 0.01 e in the median, and by about 0.3 e at most, in perchlorates, where our DFT code's match a calculation with all the electrons."}, "notes": ["Sites are numbered by element in the order of the structure's list, and are given only where an element's atoms differ by 0.05 e or more.", "A Bader charge is not an oxidation state: in a salt it's usually smaller, and in an alloy it also counts how the atoms share the space.", "Our own script averages the atoms' charges, and gives any maximum of the density on a bond between two like atoms of a non-metal or metalloid to those atoms.", "Electrons between the atoms, as in an electride, count as an atom's unless the density has a maximum there.", "The values leave out spin–orbit coupling.", "The remaining notes are on the crystal's structure and ground state.", "r²SCAN puts the magnetic metals Cr, Fe and Co too low in energy beside many of their compounds, so one that has been made can seem unstable, most of all where that element is among its competing phases.", "r²SCAN can give a metal moments that are too large, or that the real one lacks, and can choose the wrong order."], "values": {"mean_charges_e": {"Fe": 0.6, "Ir": -0.4}, "charges_of_unlike_sites_e": {"Ir1": -0.58, "Ir2": -0.31}, "mean_basin_volumes_Å3": {"Fe": 10.3, "Ir": 15.7}}, "structure": {"cell": {"a": 2.697, "c": 32.188}, "sites": [["Fe", "6c", 0, 0, 0.3991], ["Ir", "3a", 0, 0, 0], ["Ir", "6c", 0, 0, 0.2025]], "relaxed_in": "r²SCAN", "starting_structure": "a calculated one from the Alexandria database"}, "ground_state": {"method": "r²SCAN", "program": "our DFT code", "energy_above_hull_meV_per_atom": 88, "magnetic_order": "antiferromagnetic"}, "run_times": {"this_property": ["Our DFT code, r²SCAN single point with Bader charges (5 atoms, 1,568 k-points, spin-polarised): 77 s on 4 vCPUs (AMD EPYC)."]}}